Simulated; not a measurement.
{"formula": "Cd2OSe", "space_group": "Pnma", "property": "electric field gradients and quadrupole couplings", "method": {"name": "r²SCAN", "program": "dft", "known_error": "In our tests on 74 crystals, 83 quadrupole couplings of various elements lay typically 10% from the measured ones, and within 25% four times in five, though small ones can be far off."}, "notes": ["The gradients are for atoms at rest. Vzz is the tensor's principal value of largest size. A coupling is the size of eQVzz/h, for the isotope's tabulated quadrupole moment Q (Stone, IAEA, INDC(NDS)-0833, 2021). A site's number counts its element's sites in the structure's order."], "caution": "Some of these results are doubtful; see the notes after them.", "values": {"sites": {"Cd1": {"Vzz_1e21_V_per_m2": -10.4, "asymmetry": 0.81}, "Cd2": {"Vzz_1e21_V_per_m2": -8.69, "asymmetry": 0.85}, "O": {"Vzz_1e21_V_per_m2": -1.61, "asymmetry": 0.55, "Vzz_axis": "at 85° to its shortest bond (to Cd)", "isotope": "17O", "quadrupole_coupling_size_MHz": 0.996, "highest_NQR_line_MHz": 0.284}, "Se": {"Vzz_1e21_V_per_m2": 8.7, "asymmetry": 0.45}}}, "structure": {"cell": {"a": 6.108, "b": 3.805, "c": 13.996}, "sites": [["Cd", "4c", 0.1328, 0.25, 0.1899], ["Cd", "4c", 0.2915, 0.25, 0.9127], ["O", "4c", 0.2764, 0.25, 0.3299], ["Se", "4c", 0.2359, 0.25, 0.5706]], "relaxed_in": "r²SCAN", "starting_structure": "a calculated one from the Open Quantum Materials Database"}, "ground_state": {"method": "r²SCAN", "program": "dft", "energy_above_hull_meV_per_atom": 115, "magnetic_order": "none"}, "notes_on_the_results": {"notes": ["By Löwdin's projections, O's p orbital along the axis of Vzz holds 1.79 electrons, and the two across it 1.76 each on average. These counts move charge from anions to cations, so they compare only between sites with like neighbours, and to about 0.03 electron. In our tests an imbalance of under 0.2 electron followed the gradient poorly.", "At Cd1, Cd2 and Se, a coarser mesh of k-points may change the gradient by up to a quarter, or by 0.04 × 10²¹ V/m² where it is small.", "Where the asymmetry is near 1, Vzz's sign and axis say little.", "The remaining notes are on the crystal's structure and ground state.", "Another structure of this formula, one from Alexandria in space group I-42d, lies 31 meV per atom below the crystal.", "The ground state's bands, in r²SCAN, touch or overlap only slightly, and that functional can close a real gap."]}, "run_times": {"this_property": ["r²SCAN single point with electric field gradients, 2 runs (16 atoms): 12 s (264 k-points) and 25 s (576 k-points) on 16 vCPUs (AMD EPYC).", "r²SCAN single point (16 atoms, 264 k-points): 23 s on 16 vCPUs (AMD EPYC).", "Together these used 16 vCPU-minutes."]}}